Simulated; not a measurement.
{"formula": "CuZn2AlSe4", "space_group": "I-42m", "property": "point defect", "of": {"defect": "N on Se's site"}, "method": {"name": "DD-RSH-CAM supercell at one k-point, with the atoms held where r²SCAN left them after a search in PBEsol, and corrected for its size", "program": "VASP 6.6.1, with our DFT code for the band gap and the permittivities, and pydefect 0.10.1 for the correction", "known_error": "Four deep acceptors' levels were 0.4 to 1.2 eV deeper than measured."}, "notes": ["Charges from +1 to −1 were calculated, in a supercell of 48 atoms whose images lie 10.5 Å apart. There, at one mean-value k-point, away from Γ, VASP relaxed eight defect structures with PBEsol, and then, with r²SCAN, the best at each charge that the defect held. A relaxation stops, often at its first step in the second functional, once it is predicted to gain under 4 meV more in the first or 8 meV in the second, and that gain is counted. One that runs out of steps may have up to 50 meV left. The size correction (after Kumagai and Oba) uses a static permittivity of 9.3.", "Only the nearest neighbours are listed, so longer bonds may be left out.", "The remaining notes are on the crystal's structure and ground state.", "r²SCAN puts Cu's and Ag's filled d levels too high, so such a compound's gap is typically 0.6 to 1.1 eV too narrow, and can close."], "values": {"host_band_gap_eV": 2.99, "stable_charges": [0, -1], "further_charges_may_be_stable": true, "transition_levels": [{"charges": "0/-1", "above_valence_band_eV": 1.46, "below_conduction_band_eV": 1.53}]}, "structure": {"cell": {"a": 5.633, "c": 11.182}, "sites": [["Cu", "2a", 0, 0, 0], ["Zn", "4d", 0, 0.5, 0.25], ["Al", "2b", 0, 0, 0.5], ["Se", "8i", 0.2485, 0.2485, 0.3781]], "relaxed_in": "r²SCAN", "starting_structure": "a calculated one, made by putting other elements into a structure from the Materials Project or the Crystallography Open Database and relaxing it with the learned potential PET-OMat"}, "ground_state": {"method": "r²SCAN", "program": "our DFT code", "energy_above_hull_meV_per_atom": 0, "magnetic_order": "none"}, "notes_on_the_results": {"notes": ["VASP then ran DD-RSH-CAM on three of the defect's structures and on the perfect cell, with the atoms held. Those are the states that were stable in r²SCAN or might become so, and the hybrid hasn't tested any other charge. The valence-band top is the perfect cell's highest level, moved by r²SCAN's step from its k-point to the true top, and the gap of 3.0 eV is DD-RSH-CAM's by our DFT code. DD-RSH-CAM's share of exact exchange falls from 100% at short range to 15% at long range, which is the inverse of the crystal's electronic permittivity, and is half way between at 0.4 Å. In our tests DD-RSH-CAM gives Cu₂O its measured gap, but makes those of CuCl, CuBr and CuI 0.5 to 0.8 eV too wide.", "As the Fermi level rises through the gap, the defect's charge goes from 0 to −1. (0/−1) lies 1.46 eV above the valence-band top and 1.53 eV below the conduction-band bottom. No positive state was found to be stable in the gap (but no starting structure put a second hole into the first one's distortion).", "Counting from the valence-band top, the study from r²SCAN's energies, in HSE06's gap of 2.2 eV, has (0/−1) at 0.43 eV. That puts (0/−1) 1.81 eV below HSE06's conduction-band bottom. That study's energy at a charge of 0 isn't plain r²SCAN's, whose self-interaction tends to spread a carrier. The trapped hole's energy is taken from its orbital, as calculated in the same structure without that carrier.", "At a charge of −1, it has 1 Al at 1.83 Å, 2 Zn at 1.97 Å and 1 Cu at 1.99 Å, where Se had 1 Al at 2.40 Å, 1 Cu at 2.42 Å and 2 Zn at 2.45 Å. At a charge of 0, with one unpaired electron and 93% of the atoms' spin on one Cu, it has 1 Al at 1.86 Å, 1 Cu at 1.99 Å and 2 Zn at 2.02 Å, where Se had 1 Al at 2.40 Å, 1 Cu at 2.42 Å and 2 Zn at 2.45 Å.", "With self-interaction taken out, the study in r²SCAN traps a hole 0.43 eV from the valence-band top, at a charge of 0. Methods can differ by half an eV or more on such a carrier, even on one structure."]}, "run_times": {"this_property": ["Our DFT code, r²SCAN DFPT permittivity and Born charges with their ground state (8 atoms, 147 k-points, further k-points of its own for the field's response): 32 s on 16 vCPUs (AMD EPYC).", "Our DFT code, RPA@r²SCAN dielectric matrix at one q-point with its ground state (8 atoms, 4 k-points, 740 empty bands, 150 eV screening cutoff): 15 s on 16 vCPUs (AMD EPYC).", "Our DFT code, DD-RSH-CAM single point (8 atoms, 75 k-points): 38 s on 16 vCPUs (AMD EPYC).", "Our DFT code, r²SCAN single point (8 atoms, 75 k-points): 11 s on 4 vCPUs (AMD EPYC).", "Our DFT code, HSE06 single point (8 atoms, 75 k-points): 30 s on 16 vCPUs (AMD EPYC).", "Our DFT code, r²SCAN single point with band energies (8 atoms, 5×5×5 k-mesh, bands at 4 k-points): 12 s on 4 vCPUs (AMD EPYC).", "Our DFT code, r²SCAN DFPT Γ-point phonons, permittivity and Born charges with their ground state (8 atoms, 147 k-points, further k-points of its own for the field's response): 46 s on 16 vCPUs (AMD EPYC).", "pydefect, finite-size charge corrections, 12 runs: 2 to 3 s each on 4 vCPUs (AMD EPYC), summing to 26 s.", "Its runs, timed or not, include those on the perfect crystal, and the semilocal search for the defect's structures."]}}